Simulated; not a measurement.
{"formula": "HfPd9Al2", "space_group": "P4/mmm", "property": "Bader charges", "method": {"name": "r²SCAN, with Bader's analysis of the density", "program": "our DFT code", "known_error": "In our tests on over 100 crystals, our DFT code's and VASP's mean charges of an element differed by 0.01 e in the median, and by about 0.3 e at most, in perchlorates, where our DFT code's match a calculation with all the electrons."}, "notes": ["Sites are numbered by element in the order of the structure's list, and are given only where an element's atoms differ by 0.05 e or more.", "A Bader charge is not an oxidation state: in a salt it's usually smaller, and in an alloy it also counts how the atoms share the space.", "Our own script averages the atoms' charges, and gives any maximum of the density on a bond between two like atoms of a non-metal or metalloid to those atoms.", "Electrons between the atoms, as in an electride, count as an atom's unless the density has a maximum there.", "The values leave out spin–orbit coupling."], "values": {"mean_charges_e": {"Hf": 1.86, "Pd": -0.58, "Al": 1.67}, "charges_of_unlike_sites_e": {"Pd1": -0.58, "Pd2": -0.66, "Pd3": -0.52, "Pd4": -0.56}, "mean_basin_volumes_Å3": {"Hf": 12.2, "Pd": 16.9, "Al": 7.7}}, "structure": {"cell": {"a": 3.935, "c": 11.591}, "sites": [["Hf", "1a", 0, 0, 0], ["Pd", "1c", 0.5, 0.5, 0], ["Pd", "2e", 0, 0.5, 0.5], ["Pd", "2h", 0.5, 0.5, 0.3355], ["Pd", "4i", 0, 0.5, 0.1722], ["Al", "2g", 0, 0, 0.3411]], "relaxed_in": "r²SCAN", "starting_structure": "a calculated one from the Alexandria database"}, "ground_state": {"method": "r²SCAN", "program": "our DFT code", "energy_above_hull_meV_per_atom": 23, "magnetic_order": "none"}, "run_times": {"this_property": ["Our DFT code, r²SCAN single point with Bader charges (12 atoms, 486 k-points): 34 s on 4 vCPUs (AMD EPYC)."]}}